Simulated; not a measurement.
{"formula": "IrPtSb4", "space_group": "P2_1/c", "property": "Mössbauer parameters", "of": {"nucleus": "193Ir"}, "method": {"name": "r²SCAN", "program": "dft", "known_error": "These runs use's own PAW data, which differ from the ground state's."}, "notes": ["Spin–orbit coupling is left out, which can move the gradients at and beside Ir, Pt and Sb. In our tests it moved some heavy elements' by next to nothing, and Bi's in Bi₂Se₃ by over half."], "structure": {"cell": {"a": 6.469, "b": 6.48, "c": 6.479, "beta": 90.68}, "sites": [["Ir", "2a", 0, 0, 0], ["Pt", "2d", 0.5, 0, 0.5], ["Sb", "4e", 0.1199, 0.1284, 0.6305], ["Sb", "4e", 0.3702, 0.6246, 0.6214]], "relaxed_in": "r²SCAN", "starting_structure": "a calculated one from the Alexandria database"}, "values": {"sites": {"Ir": {"isomer_shift_mm_per_s": -0.32, "quadrupole_splitting_mm_per_s": -0.79, "Vzz_1e21_V_per_m2": -5.02, "asymmetry": 0.4, "Vzz_axis": "at 60° to its shortest bond (to Sb)"}}}, "ground_state": {"method": "r²SCAN", "program": "dft", "energy_above_hull_meV_per_atom": 59, "magnetic_order": "none"}, "notes_on_the_results": {"notes": ["The parameters are for atoms at rest. Velocities are for the γ ray of 73 keV. The splitting has the sign of eQVzz, for the ground level's tabulated quadrupole moment Q of +751 mb (Stone, IAEA, INDC(NDS)-0833, 2021).", "At Ir, a coarser mesh of k-points changes the quadrupole splitting by 0.04 mm/s.", "By Löwdin's projections in the DFT code, Ir's d orbitals hold 8.20 electrons, and dxy + dx²−y² − (dxz + dyz)/2 − dz² is −0.13, with z along the axis of Vzz. These counts move charge from anions to cations, so they compare only between sites with like neighbours, and to about 0.03 electron. A positive imbalance makes Vzz more positive, but uneven p orbitals, which aren't counted, often outweigh it.", "The isomer shift is against Ir metal, from the density at the nucleus by a straight line that is fitted to the measured shifts of 7 sites. So few sites make the known error itself unsure, and five of them are complex ions, which we calculated in salts of our own choice."]}, "run_times": {"this_property": ["r²SCAN single point with electric field gradients (12 atoms, 686 k-points): 35 s on 16 vCPUs (Intel Xeon).", "r²SCAN single point with electric field gradients on a coarser k-mesh as a check (12 atoms, 320 k-points): 31 s on 4 vCPUs (AMD EPYC).", "r²SCAN single point (12 atoms, 320 k-points): 15 s on 16 vCPUs (AMD EPYC).", "Together these used 15 vCPU-minutes."]}}